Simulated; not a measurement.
{"formula": "Pt2AgAu4", "space_group": "P1", "property": "relaxed structure and formation energy", "method": {"name": "r²SCAN", "program": "dft", "known_error": "On alloys and other crystals with few anions or none in our tests, it missed measured formation enthalpies by 0.05 eV per atom and volumes by 1.5% on average. Its competing phases and elements may have used any of our builds. Put on one zero, their energies agreed within 0.13 meV per atom in nine of ten, but about one magnetic run in fifty ended in another state."}, "notes": ["A learned potential took the relaxation's first steps, and DFT finished it. No distortion of lower symmetry was looked for, except any that an order of spins or orbitals brings, so the crystal may be unstable against one.", "The values with spin–orbit coupling rest on a further run, with no atom moved. All the others leave it out.", "The hull is built from a list of measured and predicted phases of these elements, in the same method. Most of those were relaxed by a learned potential and then loosely by DFT, which in a few left the potential's cell as it was.", "In our tests the cohesive energies of 22 transition metals missed by 0.4 eV per atom on average, and a compound carries its elements' errors in proportion.", "The states at the Fermi level are averaged over about 0.1 eV.", "A label such as Pt1 counts that element's sites, in the structure's order.", "The formation energy is relative to fcc Pt, fcc Ag and fcc Au.", "Our list of phases has no other structure of this formula, so none was compared."], "structure": {"cell": {"a": 4.976, "b": 6.419, "c": 7.594, "alpha": 85.23, "beta": 77.49, "gamma": 82.55}, "sites": [["Pt", "1a", 0, 0, 0], ["Pt", "1a", 0.1388, 0.7245, 0.724], ["Pt", "1a", 0.5709, 0.8551, 0.8617], ["Pt", "1a", 0.8586, 0.2822, 0.2863], ["Ag", "1a", 0.2834, 0.4318, 0.4327], ["Ag", "1a", 0.4299, 0.1415, 0.1448], ["Au", "1a", 0.0718, 0.8612, 0.3593], ["Au", "1a", 0.2171, 0.5745, 0.0751], ["Au", "1a", 0.3513, 0.2867, 0.7905], ["Au", "1a", 0.4968, 0.0012, 0.504], ["Au", "1a", 0.6483, 0.7121, 0.2174], ["Au", "1a", 0.7126, 0.5709, 0.5775], ["Au", "1a", 0.7887, 0.4273, 0.9346], ["Au", "1a", 0.9213, 0.1426, 0.6457]], "relaxed_in": "r²SCAN", "before_relaxation": {"source": "a calculated one from the Alexandria database", "space_group": "P1", "cell": {"a": 5.025, "b": 6.47, "c": 7.667, "alpha": 85.43, "beta": 77.44, "gamma": 82.53}, "sites": [["Pt", "1a", 0, 0, 0], ["Pt", "1a", 0.1382, 0.7241, 0.7242], ["Pt", "1a", 0.5702, 0.8557, 0.8619], ["Pt", "1a", 0.8579, 0.2826, 0.2861], ["Ag", "1a", 0.283, 0.4317, 0.4324], ["Ag", "1a", 0.4294, 0.1412, 0.1447], ["Au", "1a", 0.0712, 0.8617, 0.3597], ["Au", "1a", 0.2164, 0.5748, 0.0749], ["Au", "1a", 0.3507, 0.2869, 0.7904], ["Au", "1a", 0.4963, 0.0011, 0.5044], ["Au", "1a", 0.6478, 0.7122, 0.2171], ["Au", "1a", 0.7116, 0.5718, 0.578], ["Au", "1a", 0.7881, 0.4272, 0.9346], ["Au", "1a", 0.9204, 0.1429, 0.6458]]}}, "values": {"formation_energy_eV_per_atom": -0.004, "energy_above_hull_meV_per_atom": 30, "cohesive_energy_eV_per_atom": 3.99, "band_gap_eV": 0.0, "states_at_fermi_level_per_eV_per_atom": 0.36, "unenhanced_sommerfeld_coefficient_mJ_per_K2_per_mol_of_atoms": 0.86, "density_g_per_cm3": 18.22, "volume_Å3_per_atom": 16.74, "magnetic_order": "none", "formation_energy_with_spin_orbit_eV_per_atom": -0.003, "band_gap_with_spin_orbit_eV": 0.0, "states_at_fermi_level_with_spin_orbit_per_eV_per_atom": 0.38, "dimensions_of_bonding": 3, "is_polar": true, "nearest_neighbours_Å": {"Pt–Pt": 2.77, "Pt–Au": 2.83, "Ag–Au": 2.85}, "neighbours": {"Pt1": "4 Pt (1 at 2.77, 2 at 2.86 and 1 at 2.87 Å), 6 Au (2 at 2.85, 2 at 2.86 and 2 at 2.88 Å) and 2 Ag at 2.87 and 2.88 Å [cuboctahedron]", "Pt2": "3 Pt (1 at 2.77 and 2 at 2.83 Å), 8 Au at 2.83 to 2.91 Å and 1 Ag at 2.93 Å [cuboctahedron]", "Pt3": "4 Pt (2 at 2.83, 1 at 2.86 and 1 at 2.87 Å), 7 Au at 2.84 to 2.90 Å and 1 Ag at 2.86 Å [cuboctahedron]", "Pt4": "7 Au at 2.83 to 2.91 Å, 1 Pt at 2.86 Å and 4 Ag at 2.86 to 2.90 Å [cuboctahedron]", "Ag1": "8 Au (5 at 2.87, 2 at 2.88 and 1 at 2.90 Å), 3 Pt (1 at 2.89, 1 at 2.90 and 1 at 2.93 Å) and 1 Ag at 2.90 Å [cuboctahedron]", "Ag2": "6 Au at 2.85 to 2.89 Å, 5 Pt (2 at 2.86, 2 at 2.87 and 1 at 2.88 Å) and 1 Ag at 2.90 Å [cuboctahedron]", "Au1, Au3, Au4 and Au5": "3 Pt at 2.83 to 2.91 Å, 7 Au at 2.83 to 2.91 Å and 2 Ag at 2.85 to 2.88 Å [cuboctahedron]", "Au2": "4 Pt at 2.84 to 2.90 Å, 6 Au at 2.85 to 2.88 Å and 2 Ag at 2.87 and 2.89 Å [cuboctahedron]", "Au6": "4 Pt (1 at 2.85, 1 at 2.90 and 2 at 2.91 Å), 6 Au at 2.86 to 2.91 Å and 2 Ag at 2.87 Å [cuboctahedron]", "Au7 and Au8": "4 Pt at 2.83 to 2.89 Å, 7 Au at 2.83 to 2.91 Å and 1 Ag at 2.87 to 2.90 Å [cuboctahedron]"}, "lowest_mixture_of_other_formulas": [{"formula": "AgAu3", "space_group": "Pm-3m", "share_of_atoms": 0.457, "formation_energy_eV_per_atom": -0.06, "structure_is_from": "the Materials Project"}, {"formula": "Pt", "share_of_atoms": 0.286}, {"formula": "AgAu8", "space_group": "I4/mmm", "share_of_atoms": 0.257, "formation_energy_eV_per_atom": -0.028, "structure_is_from": "Alexandria"}], "energy_above_that_mixture_meV_per_atom": 30}, "notes_on_the_results": {"notes": ["No lower state came from starting with parallel spins."]}, "run_times": {"relaxation_and_ground_state": ["The learned potential PET-MAD, first guess at the structure, which DFT may not use (14 atoms): 15 s on 4 vCPUs (AMD EPYC).", "r²SCAN single point (14 atoms, 40 k-points, spin-polarised): 1.9 min on 4 vCPUs (Intel Xeon).", "r²SCAN single point, 4 runs (14 atoms): from 26 s (160 k-points, light settings) to 68 s (400 k-points) on 16 vCPUs (Intel Xeon), summing to 3.3 min.", "r²SCAN relaxation, 2 runs (14 atoms): 66 s (168 k-points, 5 steps) and 2.0 min (400 k-points, 4 steps) on 16 vCPUs (Intel Xeon).", "r²SCAN single point with band energies (14 atoms, 216 k-points, bands at 504 k-points): 2.4 min on 16 vCPUs (Intel Xeon).", "r²SCAN single point with density of states (14 atoms, 96 k-points, 768-point k-mesh for the density of states): 65 s on 16 vCPUs (Intel Xeon).", "r²SCAN+SOC single point with density of states (14 atoms, 96 k-points, 768-point k-mesh for the density of states): 6.2 min on 16 vCPUs (Intel Xeon).", "Together these used 4.4 vCPU-hours."]}}